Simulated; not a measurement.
{"material": "P4/mmm CoPt(100) on Pnma Ir₂Si(010)", "family": "joints between two conductors", "design": {"substrate": "Ir2Si", "film": "CoPt", "fit": 1}, "method": "One abrupt interface between two stoichiometric slabs in vacuum, at 0 K, with the film strained to the substrate. Each crystal was relaxed beforehand in r²SCAN+rVV10 in VASP. The learned potential PET-MAD ranked its faces and endings, and with D3 chose the arrangement, and but for a ferromagnet set the film's thinning and inner displacements and each slab's far face, which DFT holds as they are. r²SCAN+rVV10 in our DFT code (PAW, 480 eV, dipole correction) relaxed up to 6 Å on each side of the interface, and the same atoms of each slab alone, for up to three pairs of endings. The values are those of the pair with the highest work of separation less what its two cuts cost in the potential.", "check_against_measurements": {"summary": "The works were compared with published values for 30 pairs. The 6 pairs of solid elements, whose values rest on estimated surface energies, were 0.27 J/m² off (root mean square), but the 24 of a metal on a carbide, nitride or boride, mostly measured as liquid drops and then raised by 28% (the median by which the solid metals' calculated surface energies exceed their liquids' measured surface tensions), were 1.3 J/m² too high on average, and their differences hardly beat predicting none (1.15 against 1.26 J/m²). The work functions of 41 faces, nearly all of elements, were 0.31 eV off, and 0.11 eV too low on average. Works between other compounds, and the distance, are unchecked. About a fifth of the library was added after this comparison: most of its magnets, ordered alloys and semimetals, every crystal of over 24 atoms, and those with Pr, Nd or a noble gas.", "properties": {"work of separation": {"bar": "missed, with an error in a change of 1.18 J/m², against a bar of 0.45 and 1.44 for predicting no change", "least_change_taken_as_resolved": "1.45 J/m²"}, "contact potential": {"bar": "missed, with an error in a change of 0.41 eV, against a bar of 0.30 and 0.82 for predicting no change", "least_change_taken_as_resolved": "0.45 eV"}}}, "known_limit": "Where a line on other endings gives only their values, their warnings weren't printed. Such an ending may have a field, charge in its bands, next to no gap or rearranged atoms, as about half of those in a test of junctions did.", "warnings": ["Nothing tests whether the two crystals would react, or whether this interface could be grown. Other faces, endings or oxygen contents can give very different values."], "substrate": {"formula": "Ir2Si", "space_group": "Pnma", "lattice_lengths_A": [5.265, 3.976, 7.646], "face": "(010)", "cells_in_the_ending": 1, "outer_planes_before_relaxing": "Ir₄Si₂, Ir₄Si₂ at 2.0 Å", "bare_work_function_eV": 5.21}, "film": {"formula": "CoPt", "space_group": "P4/mmm", "lattice_lengths_A": [2.672, 2.672, 3.711], "face": "(100)", "cells_in_the_ending": 1, "outer_planes_before_relaxing": "Pt, Co at 1.3 Å, Pt at 2.7 Å", "bare_work_function_eV": 4.74}, "fit": "4 cells of CoPt(100) on 1 of Ir₂Si(010), with [010] along [100], in 40.3 Å² and 76 atoms; the film is strained by +3.0% and −1.5% in the plane and −0.8% along its normal", "values": {"work_of_separation_J_per_m2": 4.19, "shortest_distance_across_A": 2.45, "contact_potential_eV": -0.46}, "standard_errors": {}, "definitions": {"work_of_separation_J_per_m2": "The energy to part the interface into two relaxed slabs, with the film still strained.", "shortest_distance_across_A": "The shortest distance between an atom of the substrate and one of the film.", "contact_potential_eV": "The film's work function less the substrate's, on the bare faces that join."}, "search": ["the learned potential PET-MAD, with D3's dispersion, relaxed 32 placings of 2 pairs of endings, and has a work of separation of 4.46 J/m² for this one", "Ir₂Si ends, before relaxing and in one cell of its face, in Ir₄Si₂, Ir₄Si₂ at 2.0 Å", "CoPt ends, before relaxing and in one cell of its face, in Pt, Co at 1.3 Å, Pt at 2.7 Å", "the potential has no spin, and was given Ni in place of Co", "in the search, ferromagnetic CoPt kept its bulk's structure throughout"], "other_endings": ["in the same DFT with CoPt ending in Co, Pt at 1.3 Å, Co at 2.7 Å, which ranks 0.35 J/m² behind: contact potential −0.66 eV and work of separation 3.85 J/m²"], "bonding": "shortest distance across 2.45 Å (Pt–Si, the film's atom first); contacts within 1.17 times their covalent radii and 0.7 Å of both atoms' shortest: Pt–Si 9.9 per nm² at 2.45–2.60 Å, Pt–Ir 24.8 per nm² at 2.64–3.12 Å", "structure": {"cell_A": [[5.265, 0.0, 0.0], [0.0, 7.646, 0.0], [0.0, 0.0, 38.4]], "symbols": "Ir Ir Ir Ir Si Si Ir Ir Ir Ir Si Si Ir Ir Ir Ir Si Si Ir Ir Ir Ir Si Si Ir Ir Ir Ir Si Si Ir Ir Ir Ir Si Si Co Pt Co Pt Co Pt Co Pt Co Pt Co Pt Co Pt Co Pt Co Pt Co Pt Co Pt Co Pt Co Pt Co Pt Co Pt Co Pt Co Pt Co Pt Co Pt Co Pt", "substrate_atoms": 36, "positions_from_the_learned_potential_A": [[2.72, 2.29, 7.35], [0.09, 1.53, 7.35], [3.47, 7.08, 7.32], [0.84, 4.39, 7.32], [3.66, 4.52, 7.24], [1.03, 6.94, 7.23], [2.51, 5.4, 9.27], [5.15, 6.07, 9.27], [1.76, 0.5, 9.29], [4.39, 3.32, 9.29], [1.53, 3.07, 9.23], [4.17, 0.75, 9.24], [2.75, 2.28, 11.22], [0.12, 1.55, 11.22], [3.49, 7.1, 11.25], [0.86, 4.37, 11.25], [3.7, 4.6, 11.25], [1.06, 6.87, 11.26], [2.5, 5.39, 13.25], [5.13, 6.08, 13.25], [1.76, 0.52, 13.22], [4.39, 3.3, 13.22], [1.53, 3.05, 13.21], [4.17, 0.77, 13.21], [2.71, 2.28, 15.15], [0.08, 1.55, 15.15], [3.51, 7.11, 15.23], [0.87, 4.36, 15.23], [3.69, 4.61, 15.24], [1.06, 6.86, 15.24], [2.51, 5.43, 17.21], [5.14, 6.04, 17.21], [1.78, 0.62, 17.05], [4.41, 3.21, 17.06], [1.65, 3.07, 17.27], [4.29, 0.75, 17.27], [1.79, 5.74, 31.17], [3.11, 3.83, 29.84], [1.79, 5.74, 28.52], [3.11, 3.83, 27.19], [1.79, 5.74, 25.87], [3.11, 3.83, 24.54], [1.79, 5.74, 23.22], [3.11, 3.83, 21.89], [1.79, 5.74, 20.57], [3.11, 3.83, 19.24], [1.79, 1.92, 31.17], [3.11, 0.0, 29.84], [1.79, 1.92, 28.52], [3.11, 0.0, 27.19], [1.79, 1.92, 25.87], [3.11, 0.0, 24.54], [1.79, 1.92, 23.22], [3.11, 0.0, 21.89], [1.79, 1.92, 20.57], [3.11, 0.0, 19.24], [4.43, 5.74, 31.17], [0.48, 3.83, 29.84], [4.43, 5.74, 28.52], [0.48, 3.83, 27.19], [4.43, 5.74, 25.87], [0.48, 3.83, 24.54], [4.43, 5.74, 23.22], [0.48, 3.83, 21.89], [4.43, 5.74, 20.57], [0.48, 3.83, 19.24], [4.43, 1.92, 31.17], [0.48, 0.0, 29.84], [4.43, 1.92, 28.52], [0.48, 0.0, 27.19], [4.43, 1.92, 25.87], [0.48, 0.0, 24.54], [4.43, 1.92, 23.22], [0.48, 0.0, 21.89], [4.43, 1.92, 20.57], [0.48, 0.0, 19.24]], "relaxed_positions_A": [[2.72, 2.29, 7.35], [0.09, 1.53, 7.35], [3.47, 7.08, 7.32], [0.84, 4.39, 7.32], [3.66, 4.52, 7.24], [1.03, 6.94, 7.23], [2.51, 5.4, 9.27], [5.15, 6.07, 9.27], [1.76, 0.5, 9.29], [4.39, 3.32, 9.29], [1.53, 3.07, 9.23], [4.17, 0.75, 9.24], [2.75, 2.28, 11.22], [0.12, 1.55, 11.22], [3.49, 7.1, 11.25], [0.86, 4.37, 11.25], [3.7, 4.6, 11.25], [1.06, 6.87, 11.26], [2.5, 5.37, 13.25], [5.13, 6.1, 13.25], [1.77, 0.56, 13.21], [4.4, 3.27, 13.21], [1.52, 3.04, 13.22], [4.15, 0.78, 13.22], [2.72, 2.3, 15.17], [0.09, 1.52, 15.17], [3.47, 7.08, 15.23], [0.84, 4.39, 15.23], [3.69, 4.61, 15.26], [1.06, 6.86, 15.26], [2.47, 5.42, 17.21], [5.1, 6.05, 17.21], [1.81, 0.63, 17.08], [4.45, 3.19, 17.08], [1.66, 3.06, 17.28], [4.29, 0.76, 17.28], [1.81, 5.74, 31.17], [3.12, 3.83, 29.84], [1.81, 5.74, 28.52], [3.12, 3.83, 27.19], [1.81, 5.74, 25.87], [3.12, 3.83, 24.54], [1.8, 5.74, 23.25], [3.11, 3.8, 21.91], [1.8, 5.73, 20.7], [3.14, 3.81, 19.28], [1.81, 1.91, 31.17], [3.12, 0.0, 29.84], [1.81, 1.91, 28.52], [3.12, 0.0, 27.19], [1.81, 1.91, 25.87], [3.12, 0.0, 24.54], [1.8, 1.91, 23.25], [3.11, 0.03, 21.88], [1.83, 1.91, 20.56], [3.14, -0.23, 19.2], [4.44, 5.74, 31.17], [0.49, 3.83, 29.84], [4.44, 5.74, 28.52], [0.49, 3.83, 27.19], [4.44, 5.74, 25.87], [0.49, 3.83, 24.54], [4.43, 5.74, 23.22], [0.48, 3.8, 21.88], [4.44, 5.74, 20.71], [0.5, 4.05, 19.21], [4.44, 1.91, 31.17], [0.49, 0.0, 29.84], [4.44, 1.91, 28.52], [0.49, 0.0, 27.19], [4.44, 1.91, 25.87], [0.49, 0.0, 24.54], [4.44, 1.92, 23.25], [0.48, 0.03, 21.91], [4.47, 1.92, 20.56], [0.51, 0.01, 19.28]], "largest_force_eV_per_A": 0.066}, "run_times": ["structure search with the learned potential PET-MAD and D3 (76 atoms): 124 s on 16 vCPUs (AMD EPYC).", "r²SCAN+rVV10 relaxation of a slab in our DFT code, 3 runs (36 to 76 atoms): 40 to 1,690 s each on 16 vCPUs (AMD EPYC, Intel Xeon).", "r²SCAN+rVV10 single point of a slab in our DFT code, 5 runs (36 to 76 atoms): 34 to 1,702 s each on 16 vCPUs (AMD EPYC, Intel Xeon).", "r²SCAN+rVV10 relaxation of a slab in our DFT code, 2 runs (40 atoms): 116 to 186 s each on 16 vCPUs (AMD EPYC)."]}